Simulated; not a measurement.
{"formula": "SrGa2O4", "space_group": "P2_1/c", "property": "band gap", "method": {"name": "HSE06, without phonons or spin–orbit coupling, but for the values that name the coupling", "program": "dft"}, "structure": {"cell": {"a": 8.119, "b": 10.752, "c": 12.002, "beta": 131.05}, "sites": [["Sr", "4e", 0.2035, 0.1532, 0.1994], ["Sr", "4e", 0.2208, 0.6089, 0.2256], ["Ga", "4e", 0.1683, 0.1144, 0.905], ["Ga", "4e", 0.2585, 0.6142, 0.9296], ["Ga", "4e", 0.3486, 0.1371, 0.5677], ["Ga", "4e", 0.4025, 0.6348, 0.593], ["O", "4e", 0.0829, 0.5353, 0.7498], ["O", "4e", 0.1056, 0.2413, 0.4542], ["O", "4e", 0.1852, 0.7164, 0.4163], ["O", "4e", 0.2449, 0.5197, 0.0524], ["O", "4e", 0.3165, 0.0266, 0.0794], ["O", "4e", 0.3144, 0.1165, 0.8355], ["O", "4e", 0.4524, 0.135, 0.472], ["O", "4e", 0.4637, 0.7176, 0.7516]], "relaxed_in": "r²SCAN", "starting_structure": "a calculated one from the Materials Project"}, "values": {"band_gap_eV": 4.53, "gap_type": "direct", "valence_top_at": "Γ", "conduction_bottom_at": "Γ", "least_direct_gap_eV": 4.53, "band_gap_with_spin_orbit_eV": 4.53}, "measured": ["Measured on SrGa2O4 (phase not stated): optical gap 4.7 eV (optical absorption)."], "ground_state": {"method": "r²SCAN", "program": "dft", "energy_above_hull_meV_per_atom": 0, "band_gap_eV": 3.42, "magnetic_order": "none"}, "notes_on_the_results": {"notes": ["Spin–orbit coupling doesn't change the gap in r²SCAN on this structure, and so is taken not to change HSE06's."], "on_the_method": {"known_error": "In our tests on crystals other than halides to which it gave 4 to 6 eV, HSE06 missed 14 measured band gaps by 0.4 eV on average, nearly always too narrow, and 28 edges of absorption by as much, either way."}}, "run_times": {"this_property": ["HSE06 single point with band energies (56 atoms, 8 k-points, bands at 2 k-points): 54 s on 32 vCPUs (AMD EPYC).", "r²SCAN+SOC single point with band energies (56 atoms, 16 k-points, with a search for the band edges over many further k-points): 84 s on 16 vCPUs (AMD EPYC).", "Together these used 51 vCPU-minutes.", "Of these, the runs added for a study of the band edges with spin–orbit coupling (methods run: r²SCAN+SOC) used 22 vCPU-minutes.", "A calculation may also rest on runs that weren't added for it."]}}